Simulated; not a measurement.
{"formula": "ErRh2Si2", "space_group": "I4/mmm", "property": "electron–phonon coupling and superconductivity", "method": {"name": "Harmonic phonons and their coupling to the electrons by linear response in r²SCAN, without spin–orbit coupling, and then the isotropic Eliashberg equations, with an assumed μ* of 0.13, the conventional value (arXiv:cond-mat/9604124), which we take at the phonons' root mean square energy", "program": "our DFT code", "known_error": "In our tests on 39 superconductors it gave 0.3 to 5.5 times the measured transition temperature, and typically 1.3 times, on 20 its λ was typically 1.5 times the value inferred from experiment, and a few metals that hardly superconduct, or don't, got transitions of up to 12 K, but no crystal in those tests has 4f moments."}, "notes": ["The mesh of phonons stands for a supercell 11 Å wide. The electrons' smearing of 0.4 eV, with which the phonons were calculated, can hide a weak charge-density wave. For the sums over the Fermi surface, the phonons and their coupling were interpolated onto a much denser mesh.", "The anisotropic transition temperature is from equations that let the gap vary over the Fermi surface, and follow the density of states away from the Fermi level.", "The 4f moments of Er, which would break the pairs and could remove any transition, are left out.", "A transition temperature of zero means that none was found down to 0.1 K.", "The remaining notes are on the crystal's structure and ground state.", "Er is calculated as trivalent, with its 4f electrons held in the core, so their moment and levels are left out. Its PAW file is pslibrary's, regenerated with an added f projector that was set by agreement with VASP."], "values": {"electron_phonon_coupling_lambda": 0.34, "lambda_by_the_element_that_moves": {"Er": 0.08, "Rh": 0.13, "Si": 0.12}, "three_lowest_branches_share_of_lambda_percent": 26, "most_strongly_coupled_share_of_the_zone_that_gives_half_of_lambda_percent": 35, "superconducting_temperature_without_4f_moments_K": 0.0, "superconducting_temperature_at_other_mu_star_without_4f_moments_K": {"0.10": 0.3, "0.16": 0}, "superconducting_temperature_anisotropic_without_4f_moments_K": 0.11, "sommerfeld_coefficient_with_phonon_enhancement_mJ_per_K2_per_mol_of_formula_units": 6.9, "states_of_both_spins_at_fermi_level_per_eV_per_atom": 0.44, "plasma_energy_eV": 4.4, "root_mean_square_fermi_speed_1e6_m_per_s": 0.52, "coupling_weighted_logarithmic_mean_phonon_energy_meV": 22, "coupling_weighted_root_mean_square_phonon_energy_meV": 30, "lambda_times_mean_square_phonon_energy_meV2": 310, "phonon_energy_below_which_half_of_lambda_lies_meV": 20, "highest_phonon_energy_meV": 58}, "structure": {"cell": {"a": 4.022, "c": 9.894}, "sites": [["Er", "2a", 0, 0, 0], ["Rh", "4d", 0, 0.5, 0.25], ["Si", "4e", 0, 0, 0.3785]], "relaxed_in": "r²SCAN", "starting_structure": "a calculated one from the Materials Project"}, "ground_state": {"method": "r²SCAN", "program": "our DFT code", "energy_above_hull_meV_per_atom": 0, "magnetic_order_without_4f_moments": "none"}, "notes_on_the_results": {"notes": ["With an eighth of the points on the mesh for the Fermi surface, λ comes out within 1%. The full mesh's density of states is within 3% of the converged one. The phonons' own mesh wasn't refined. At q = (0.5, 0, 0.5) in the reciprocal axes of the cell that is given, where a distortion would double the primitive cell, the phonons are merely interpolated, so an instability there could be missed."]}, "run_times": {"this_property": ["Our DFT code, r²SCAN single point, 2 runs (5 atoms): 3 s (1,125 k-points) and 5 s (128 k-points) on 4 vCPUs.", "Our DFT code, r²SCAN relaxation (5 atoms, 512 k-points, 4 steps): 11 s on 4 vCPUs (Intel Xeon).", "Our DFT code, r²SCAN DFPT electron–phonon coupling with its ground state, Boltzmann resistivity and Eliashberg equations (5 atoms, 432 k-points, 16-point q-mesh, 8,192-point fine k- and q-mesh): 37 min on 16 vCPUs (AMD EPYC).", "Together these used 9.8 vCPU-hours."]}}